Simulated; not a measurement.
{"formula": "Ba2YO4", "space_group": "I4/mmm", "property": "plasma frequency and Fermi velocity", "method": {"name": "r²SCAN", "program": "The DFT code and BoltzTraP2 26.3.1", "known_error": "In our tests on 28 metals, its plasma frequencies missed the measured ones by 13% in the median and were mostly too high, most of all in the magnets Fe and FeSn, at 1.7 and 2.6 times the measured."}, "notes": ["BoltzTraP2 interpolated the bands from 387 irreducible k-points. The sums over the Fermi surface are at 300 K, without spin–orbit coupling. The plasma frequency is Drude's, unscreened. All electrons are taken to have one mean free path λ, which isn't calculated. Correlations that make electrons heavier are left out.", "These are the figures of the magnetic order that is given, and can change much with that order.", "The remaining notes are on the crystal's structure and ground state.", "Without a U, r²SCAN can turn an insulating oxide or halide with moments into a metal.", "r²SCAN can give a metal moments that are too large, or that the real one lacks, and can choose the wrong order."], "structure": {"cell": {"a": 4.39, "c": 13.344}, "sites": [["Ba", "4e", 0, 0, 0.3578], ["Y", "2a", 0, 0, 0], ["O", "4c", 0, 0.5, 0], ["O", "4e", 0, 0, 0.1688]], "relaxed_in": "r²SCAN", "starting_structure": "a calculated one from the Alexandria database"}, "values": {"plasma_frequency_eV": 1.51, "rms_fermi_velocity_1e5_m_per_s": 1.62, "resistivity_times_mean_free_path_1e-16_ohm_m2": 40.7, "lowest_plasma_frequency_eV": 1.1, "highest_plasma_frequency_eV": 1.68, "resistivity_times_mean_free_path_along_best_axis_1e-16_ohm_m2": 38.1, "resistivity_times_mean_free_path_along_worst_axis_1e-16_ohm_m2": 47.3, "spin_polarisation_of_current_percent": -100}, "ground_state": {"method": "r²SCAN", "program": "dft", "energy_above_hull_meV_per_atom": 117, "magnetic_order": "ferromagnetic"}, "notes_on_the_results": {"notes": ["The plasma frequency is 1.68 eV in the ab plane and 1.10 along c, with a root mean square of 1.51.", "The resistivity times λ is 38.1 × 10⁻¹⁶ Ω m² in the ab plane and 47.3 along c, with a harmonic mean of 40.7.", "The mean plasma frequency is 0.00 eV for the majority spin and 1.51 eV for the minority spin, which add in squares. In these sums the two spins have 0.00 and 0.62 states per eV and atom. With one relaxation time, the current's spin polarisation is 100%, in favour of the minority spin."]}, "run_times": {"this_property": ["r²SCAN single point with band energies, 5 runs (7 atoms, 800 k-points, spin-polarised): from 12 s (bands at 65 k-points) to 27 s (bands at 387 k-points) on 16 vCPUs (AMD EPYC), summing to 99 s.", "BoltzTraP2, band interpolation and Boltzmann transport, 3 runs (7 atoms, 6 bands): from 4 s (65 irreducible k-points) to 4 s (387 irreducible k-points) on 4 vCPUs (AMD EPYC), summing to 12 s.", "Together these used 27 vCPU-minutes."]}}